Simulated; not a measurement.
{"formula": "BaS", "space_group": "Fm-3m", "property": "the elastic constants, and the bulk, shear and Young's moduli", "method": {"name": "small strains, starting from the crystal as relaxed in revPBE+D3", "program": "our DFT code", "run_in": "revPBE+D3", "as_run": ["Our DFT code strained the relaxed crystal, in revPBE+D3."], "in_general": "The cell is strained slightly along each independent direction, its atoms are relaxed, and the elastic constants are read from the stresses, in the ground state's own method and magnetic order. The moduli are Hill's means for a dense polycrystal at 0 K. They say how a perfect crystal gives at first, and nothing of when it yields or breaks. Our DFT code, VASP or ABINIT gives the forces and stresses, and our own scripts fit the constants to them. Outside our DFT code they also relax the atoms, and they correct VASP's stress for its cutoff."}, "notes": ["Our DFT code strained the relaxed crystal, in revPBE+D3."], "structure": {"cell": {"a": 6.36}, "sites": [["Ba", "4a", 0, 0, 0], ["S", "4b", 0.5, 0.5, 0.5]], "relaxed_in": "revPBE+D3", "starting_structure": "a measured one from the Crystallography Open Database"}, "values": {"bulk_modulus_in_GPa": 43, "shear_modulus_in_GPa": 25, "Young's_modulus_in_GPa": 62}, "notes_on_the_results": {"notes": ["Elastic constants in GPa (atoms relaxed under strains of about 1%): C₁₁ = 101, C₁₂ = 14.3, C₄₄ = 16.7.", "A polycrystal, by Hill's mean: bulk modulus 43.3 GPa, shear modulus 24.8 GPa, Young's modulus 62.4 GPa, Poisson's ratio 0.26."]}, "run_times": {"this_calculation": ["Our DFT code, revPBE+D3 relaxation in a fixed cell for the elastic constants, 2 runs (2 atoms, 7×7×7 k-mesh, 1 step): 2 s each on 4 vCPUs (Intel Xeon)."]}}